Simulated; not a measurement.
{"formula": "HfZr2Ru5Si2", "space_group": "P4/mbm", "property": "optical response and colour of a metal", "method": {"name": "r²SCAN", "program": "dft", "known_error": "In our tests on 21 metals, its reflectance near 633 nm missed the measured one by 4 percentage points in the median, but by 19 to 28 in copper, TiN and AuAl₂, and in an earlier test by 38 in VN."}, "notes": ["The spectrum is that of independent particles, without local fields or spin–orbit coupling. The free electrons' damping isn't calculated, but taken as 0.1 eV. The transitions between bands are smeared by 0.1 eV, and their lifetimes, which would smooth peaks and dips, are left out.", "A reflectance is a flat surface's at normal incidence, and the colour is that of its mirror reflection in daylight. They and ε are means over polarisations. The film is free-standing and has that mean ε, and the sunlight is AM1.5G. The sphere is far smaller than the wavelength, and a value for a range is a mean over photon energy.", "The lowest plasmon is taken as the first energy at which ε₁ rises through zero with an ε₂ under 2, or under 5 if that zero is sharp. The strongest peak of energy loss can lie far higher. Over 8 eV ε₁ often grazes zero, so the plasmon can be many eV wide, and another zero could have counted. Its energy hasn't been tested against measurement."], "structure": {"cell": {"a": 9.82, "c": 3.257}, "sites": [["Hf", "2a", 0, 0, 0], ["Zr", "4g", 0.1735, 0.6735, 0], ["Ru", "2c", 0, 0.5, 0.5], ["Ru", "8j", 0.0699, 0.2126, 0.5], ["Si", "4g", 0.3748, 0.8748, 0]], "relaxed_in": "r²SCAN", "starting_structure": "a calculated one from the Alexandria database"}, "values": {"unscreened_plasma_energy_of_free_electrons_eV": 1.53, "least_unscreened_plasma_energy_over_polarisations_eV": 1.24, "polarisation_of_plasmon_and_onset": "along c", "lowest_plasmon_eV": 20.79, "interband_onset_eV": null, "reflectance_percent": {"450 nm": 51, "550 nm": 53, "633 nm": 54, "650 nm": 54}, "permittivity_at_633_nm": {"ε1": 14, "ε2": 26}, "interband_ε2": {"0.5 eV": 14, "0.75 eV": 12, "1 eV": 17, "1.25 eV": 21, "1.5 eV": 24, "2 eV": 25, "3 eV": 21, "5 eV": 14}, "colour_CIELAB": {"L*": 78, "a*": 1, "b*": 1, "C*": 2}, "sunlight_absorbed_by_an_opaque_piece_percent": 48, "daylight_through_a_10_nm_film_percent": 18, "width_of_hyperbolic_range_eV": 0.0, "absorption_of_a_small_sphere_in_water_um2_per_um3": {"400 to 700 nm": 8.8, "700 to 1350 nm": 2.2}, "mean_interband_ε2_from_800_to_2500_nm": 18}, "ground_state": {"method": "r²SCAN", "program": "dft", "energy_above_hull_meV_per_atom": 0, "magnetic_order": "none"}, "notes_on_the_results": {"notes": ["The free electrons' plasma energy is 1.53 eV (1.2 across c and 2.0 along c). The plasmon is given for light polarised along c, where the crystal conducts best. That polarisation's ε₁ first rises through zero at 0.29 eV, but with an ε₂ of 24 that is too damped to count as a plasmon. The lowest zero that is sharp, or has little loss, is the plasmon at 20.79 eV.", "Up to 8 eV, the mean ε₂ of the transitions between bands has a local peak of 27 at 1.8 eV. For light polarised along c, the ε₂ of the transitions between bands is already over 1 at 0.3 eV, the lowest energy that is looked at, so no onset is given. A clear window, in which it stays under 1 just above the plasmon, is looked for only where the plasmon lies under 5 eV.", "At 633 nm, depending on the polarisation, it reflects 51% across c and 61% along c, a contrast of 10 points.", "The absorption of a small sphere of it in water has no strong, clear peak between 0.5 and 5 eV, but rises to 36 μm² per μm³ by 5 eV. The sphere's plasmon needs ε₁ near −3.5 and a small ε₂.", "From 3.86 eV to 4.34 eV, ε₁ is negative for one polarisation and positive for another, and that is the widest of several such stretches. But to count as hyperbolic it has to be larger in size than ε₂ in both, and no such range is 0.05 eV wide. Within that stretch it comes nearest at 4.12 eV, where ε is −0.92 + 15i across c and 6.2 + 16i along c."]}, "run_times": {"this_property": ["r²SCAN single point with independent-particle optics (20 atoms, 224 k-points, 112-point k-mesh for the optics, 314 bands, k·p interpolation between the k-points): 7.5 min on 4 vCPUs (Intel Xeon)."]}}